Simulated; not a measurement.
{"case": "Sn in place of Si at the interface of MoSi₂(110) on Si(001)", "method": "The results below are calculated by density functional theory, and not measured. Each follows the name of its functional. The learned potential PET-MAD relaxed 255 starting structures. From its lowest, r²SCAN in our DFT code (PAW, 500 eV, Gaussian smearing of 0.1 eV) relaxed 15 to 0.02 eV/Å on a shifted 3×2 k-mesh, and gave the listed sites' values on 6×4. The slab has a dipole correction. Its two ends are held, at the distance that PET-MAD's relaxation or else the clean cell gave, unless r²SCAN's stress across it was over 0.3 GPa and so reset that. HSE06, also in our DFT code, ran on the whole cell at r²SCAN's structures. Its value is its difference from r²SCAN on 3×2, added to r²SCAN's. Taking that on 2×1 instead moves the energies and shifts that are given by up to 0.03 eV. Band edges are the bulk crystal's in the same functional, placed in the cell by the potential at its atoms. For the lower density, only each region's lowest site, and any undistorted rival of a distorted one, were relaxed again by r²SCAN in a wider cell, with spin where they had it and values on 2×3. The meshes leave a change of under about 0.03 eV between the densities unresolved. A site has spin only where a moment is given. Nothing has spin–orbit coupling.", "check_against_measurements": "This method failed its check against measurements: r²SCAN missed 14 segregation and partition energies at silicides and germanides by 0.46 eV (root mean square), against 0.28 eV for guessing zero, though nearly all of those rest on one study each and about half weren't at equilibrium. Its shifts at the lowest site missed 22 measured changes in the effective barrier, mostly at unknown densities of dopant, by 0.26 eV, against 0.29 eV for guessing no change, and had the right sign for only 11 of the 15 that were 0.1 eV or more. No measurement tested the segregation energy from the semiconductor's interior, which site is lowest, the barriers themselves, or any value in HSE06 or at the lower density.", "numerical_checks": "In 24 cases at contacts, r²SCAN single points in VASP came within 0.08 eV of our DFT code's for one segregation energy each and any shift, and a finer k-mesh moved those by up to 0.04 eV. A longer search found no lower site for that energy but for a form of Se in Si that only a dense sheet can take. A slab thinner by a fifth moved four dopants' energies at one contact by up to 0.07 eV from the semiconductor's interior and 0.13 eV from the metal's.", "limits": "This is one ordered interface at 0 K, with one dopant atom in each cell. It has no steps, dislocations, vacancies, clusters or second phases, which can dominate a real sample, and nothing tests whether so much of the dopant would dissolve.", "interface": "Calculated figures here are r²SCAN's, unless another method is named. MoSi₂ (C11b, space group I4/mmm, with a = 3.20 and c = 7.82 Å before straining) is laid with its (110) face on Si(001), and its [1 −1 1] direction along the semiconductor's [1 1 0]. The semiconductor has r²SCAN's own lattice, and the contact is strained to fit it, by +2.3% along that direction and −1.8% across it. This orientation was picked because it fits a small cell, and needn't be the one in which a real film grows. The Si ends in a plane of 6 Si, with 2 bonds between those atoms. The next plane has 2 Si, and the one over it 10 Si and 5 Mo. At the interface, 2 Si lie off the contact's own sites, and are counted with it. The bonds from the semiconductor to the contact, up to 1.2 times the sum of the covalent radii, are 8 Si–Si of 2.41 to 2.62 Å and 6 Si–Mo of 2.50 to 2.71 Å. The slab has 29 Å of the semiconductor under 15 Å of the contact. The contact's far face is held on the strained crystal's sites, and is bare. Hydrogen closes every bond of the semiconductor's far face. The learned potential PET-MAD searched over where each crystal ends and how the two lie, with single atoms of Mo and Si added or removed, and r²SCAN relaxed 10 of its lowest structures. The lowest of those was taken. Short anneals with that potential then found no lower arrangement of the same atoms, and in r²SCAN another is only 0.15 eV higher. The search may have missed a lower structure, and kept only abrupt ones, so any mixing or further reaction of the two crystals is left out. The structure wasn't compared with a measured one.", "definitions": "The segregation energy is that of the cell with Sn on the lowest site found at the interface, less that with it on the lowest found in one side's interior, both in place of Si. It is negative where the dopant prefers the interface, which reaches from about 3.7 Å under the boundary to 3.2 Å over it. The boundary is the height at which Si, below, meets MoSi₂. The energies in sites count from that lowest site at the interface. Every cell is neutral and has one dopant, so in an interior too the dopants form a sheet. Its carriers can pass to the other side, 1 to 2 nm away, so that reference isn't a bulk crystal's at a set Fermi level. The shift is the doped cell's barrier for electrons less the clean cell's, from the electrostatic potential at the deep atoms of each side, so that it includes any band bending in the first 1 to 2 nm. The barrier for holes changes by as much the other way. A barrier lies between the Fermi level and a band edge of bulk Si, and is negative where the Fermi level is in that band. Sn was also tried in place of Mo or as an interstitial, with DFT only where the potential put that near the lowest. Sites that replace different atoms are compared at the chemical potentials that the crystals Si and MoSi₂ set.", "dopant_density_in_1e14_per_cm2": 1.12, "segregation_energy_eV": {"from the interior of Si": {"r2SCAN": -0.41, "HSE06": -0.42}, "from the interior of MoSi₂": {"r2SCAN": -1.83, "HSE06": -1.84}}, "electron_barrier_shift_eV": {"r2SCAN": -0.04, "HSE06": -0.02}, "lowest_site_at_the_interface": {"relaxed_in": "r2SCAN", "place": "the first atomic layer of Si", "sort": "in place of Si", "height_over_the_boundary_A": -0.4, "neighbours": "2 Si at 2.53 to 2.56 Å and 1 Mo at 2.75 Å", "replaces_atom": 144}, "partition_energy_eV": {"inside MoSi₂ less inside Si": {"r2SCAN": 1.43, "HSE06": 1.41}}, "barriers_eV": {"r2SCAN": {"clean": {"for electrons": 0.61, "for holes": 0.17}, "doped": {"for electrons": 0.57, "for holes": 0.21}}, "HSE06": {"clean": {"for electrons": 0.82, "for holes": 0.33}, "doped": {"for electrons": 0.8, "for holes": 0.35}}}, "at_a_lower_density_in_r2SCAN": {"dopant_density_in_1e14_per_cm2": 0.56, "segregation_energy_eV": {"from the interior of Si": -0.37, "from the interior of MoSi₂": -1.8}, "electron_barrier_shift_eV": -0.01, "neighbours_at_the_interface": "2 Si at 2.53 to 2.57 Å and 1 Mo at 2.76 Å"}, "sites": [{"relaxed_in": "r2SCAN", "place": "the interior of Si", "sort": "in place of Si", "height_over_the_boundary_A": -15.2, "neighbours": "4 Si at 2.52 to 2.54 Å", "replaces_atom": 63, "counts_as_the_interface": false, "energy_eV": {"r2SCAN": 0.41, "HSE06": 0.42}}, {"relaxed_in": "r2SCAN", "place": "the seventh atomic layer of Si", "sort": "in place of Si", "height_over_the_boundary_A": -8.4, "neighbours": "4 Si at 2.52 to 2.54 Å", "replaces_atom": 84, "counts_as_the_interface": false, "energy_eV": {"r2SCAN": 0.37}}, {"relaxed_in": "r2SCAN", "place": "the third atomic layer of Si", "sort": "in place of Si", "height_over_the_boundary_A": -2.9, "neighbours": "4 Si at 2.53 to 2.63 Å", "replaces_atom": 124, "counts_as_the_interface": true, "energy_eV": {"r2SCAN": 0.07, "HSE06": 0.09}, "electron_barrier_shift_eV": {"r2SCAN": -0.1, "HSE06": -0.12}}, {"relaxed_in": "r2SCAN", "place": "the second atomic layer of Si", "sort": "in place of Si", "height_over_the_boundary_A": -1.6, "neighbours": "5 Si at 2.56 to 2.96 Å", "replaces_atom": 143, "counts_as_the_interface": true, "energy_eV": {"r2SCAN": 0.09}, "electron_barrier_shift_eV": {"r2SCAN": -0.05}}, {"relaxed_in": "r2SCAN", "place": "the first atomic layer of Si", "sort": "in place of Si", "height_over_the_boundary_A": -0.4, "neighbours": "3 Si at 2.52 to 2.76 Å and 1 Mo at 2.80 Å", "replaces_atom": 138, "counts_as_the_interface": true, "energy_eV": {"r2SCAN": 0.09}, "electron_barrier_shift_eV": {"r2SCAN": -0.02}}, {"relaxed_in": "r2SCAN", "place": "the first atomic layer of Si", "sort": "in place of Si", "height_over_the_boundary_A": -0.4, "neighbours": "2 Si at 2.53 to 2.56 Å and 1 Mo at 2.75 Å", "replaces_atom": 144, "counts_as_the_interface": true, "energy_eV": {"r2SCAN": 0.0, "HSE06": 0.0}, "electron_barrier_shift_eV": {"r2SCAN": -0.04, "HSE06": -0.02}}, {"relaxed_in": "r2SCAN", "place": "the interior of MoSi₂", "sort": "in place of Si", "height_over_the_boundary_A": 8.8, "neighbours": "5 Si at 2.62 to 2.73 Å and 5 Mo at 2.65 to 2.72 Å", "replaces_atom": 192, "counts_as_the_interface": false, "energy_eV": {"r2SCAN": 1.83, "HSE06": 1.84}}], "change_in_an_electrons_potential_energy": {"about": "In r²SCAN, with the dopant on that lowest site: the median over the other atoms in slices of 4 Å, against the deep atoms of Si.", "height_over_the_boundary_A": [-29, -26, -22, -18, -14, -10, -6, -2, 2, 5, 10, 14], "eV": [0.0, 0.0, 0.0, 0.0, 0.0, 0.0, -0.01, 0.0, 0.03, 0.03, 0.04, 0.04]}, "structures": {"about": "Cartesian positions in Å, both relaxed in r²SCAN. The doped one has the lowest site at the interface, and began from PET-MAD's relaxed structure. Atoms count from 1.", "cell": [[-7.6993, 0.0, 0.0], [-3.8496, -11.5489, 0.0], [0.0, 0.0, 58.7172]], "boundary_z": 36.64, "held_atoms": [1, 2, 9, 10, 17, 18, 25, 26, 33, 34, 41, 42, 49, 50, 51, 52, 53, 54, 55, 56, 57, 58, 59, 60, 198, 199, 200, 201, 202, 203, 210, 211, 212, 213, 214, 215, 222, 223, 224, 225, 226, 227, 234, 235, 236, 237, 238, 239, 246, 247, 248, 249, 250, 251], "clean": ["Si -3.856 -9.312 7.873", "Si -5.780 -1.961 9.158", "Si -5.780 -0.032 10.518", "Si -3.855 -3.843 11.878", "Si -3.855 -1.918 13.239", "Si -1.930 -5.771 14.599", "Si -1.930 -3.846 15.961", "Si -7.704 -7.695 17.320", "Si -3.856 -5.462 7.873", "Si -9.630 -9.660 9.159", "Si -9.630 -7.731 10.518", "Si -7.705 -11.543 11.878", "Si -7.705 -9.618 13.238", "Si -1.930 -1.921 14.600", "Si -5.779 -11.545 15.961", "Si -7.704 -3.846 17.322", "Si -7.705 -9.312 7.873", "Si -1.931 -1.961 9.158", "Si -1.931 -0.032 10.518", "Si -7.705 -3.843 11.878", "Si -7.705 -1.918 13.239", "Si -5.780 -5.771 14.599", "Si -5.780 -3.846 15.961", "Si -3.855 -7.696 17.321", "Si -7.705 -5.462 7.873", "Si -5.781 -9.660 9.159", "Si -5.780 -7.731 10.518", "Si -3.855 -11.543 11.878", "Si -3.855 -9.618 13.238", "Si -5.780 -1.921 14.600", "Si -9.629 -11.545 15.961", "Si -3.855 -3.846 17.322", "Si -7.705 -1.613 7.873", "Si -5.780 -5.810 9.159", "Si -5.780 -3.881 10.518", "Si -3.855 -7.693 11.878", "Si -3.855 -5.768 13.238", "Si -9.629 -9.621 14.599", "Si -9.630 -7.696 15.960", "Si -7.704 -11.544 17.322", "Si -3.856 -1.613 7.873", "Si -9.630 -5.810 9.159", "Si -1.930 -3.881 10.518", "Si -7.705 -7.693 11.878", "Si -7.705 -5.768 13.238", "Si -5.780 -9.621 14.599", "Si -5.780 -7.696 15.959", "Si -3.854 -11.544 17.322", "H -3.856 -7.839 7.670", "H -3.856 -9.879 6.500", "H -3.855 -6.029 6.500", "H -3.856 -3.989 7.670", "H -7.705 -7.839 7.670", "H -7.705 -9.879 6.500", "H -7.705 -3.989 7.671", "H -7.705 -6.029 6.500", "H -7.705 -0.140 7.669", "H -7.705 -2.180 6.500", "H -3.856 -0.140 7.670", "H -3.856 -2.179 6.500", "Si -7.704 -5.772 18.683", "Si -5.779 -9.619 20.045", "Si -5.778 -7.695 21.409", "Si -3.854 -11.541 22.764", "Si -3.854 -9.621 24.134", "Si -5.785 -1.925 25.479", "Si -5.780 -0.010 26.845", "Si -3.849 -3.821 28.200", "Si -7.704 -1.921 18.682", "Si -5.779 -5.772 20.044", "Si -5.779 -3.847 21.402", "Si -3.854 -7.694 22.774", "Si -3.852 -5.767 24.134", "Si -9.625 -9.623 25.494", "Si -9.617 -7.693 26.849", "Si -3.863 -0.011 28.216", "Si -3.855 -5.772 18.683", "Si -9.629 -9.618 20.045", "Si -9.629 -7.695 21.410", "Si -7.705 -11.545 22.766", "Si -7.702 -9.623 24.131", "Si -1.932 -1.921 25.478", "Si -1.936 -0.008 26.852", "Si -7.713 -3.837 28.231", "Si -3.854 -1.920 18.682", "Si -1.930 -5.773 20.044", "Si -1.930 -3.847 21.402", "Si -7.702 -7.695 22.771", "Si -7.700 -5.766 24.128", "Si -5.780 -9.624 25.497", "Si -5.778 -7.690 26.848", "Si -0.005 -0.020 28.202", "Si -7.704 -9.618 18.683", "Si -1.929 -1.920 20.044", "Si -5.780 -11.544 21.404", "Si -7.704 -3.845 22.762", "Si -7.707 -1.919 24.118", "Si -5.779 -5.762 25.495", "Si -5.787 -3.834 26.859", "Si -3.848 -7.688 28.197", "Si -3.854 -9.619 18.683", "Si -5.779 -1.920 20.044", "Si -9.629 -11.543 21.404", "Si -3.854 -3.849 22.763", "Si -3.858 -1.925 24.121", "Si -1.922 -5.766 25.491", "Si -1.924 -3.835 26.847", "Si -7.695 -7.692 28.221", "Si -3.836 -1.923 29.603", "Si -1.973 -5.756 30.933", "Si -1.922 -3.853 32.334", "Si -7.795 -7.653 33.459", "Si -7.775 -5.882 34.981", "Si -6.288 -8.710 36.560", "Si -7.705 -9.632 29.564", "Si -1.915 -1.905 30.991", "Si -5.693 -11.505 32.349", "Si -7.692 -3.898 33.704", "Si -7.542 -2.010 35.078", "Si -5.976 -6.318 36.410", "Si -7.694 -1.919 29.611", "Si -5.763 -5.743 30.910", "Si -5.752 -3.871 32.350", "Si -4.010 -7.735 33.654", "Si -3.949 -5.806 35.091", "Si -9.625 -8.876 36.279", "Si -3.852 -9.633 29.526", "Si -5.756 -1.939 30.973", "Si -9.564 -11.528 32.285", "Si -3.821 -3.825 33.734", "Si -3.722 -1.792 35.027", "Si -9.705 -6.485 36.242", "Si -3.859 -5.746 29.537", "Si -9.650 -9.627 30.901", "Si -9.777 -7.708 32.252", "Si -7.647 -11.451 33.667", "Si -7.757 -9.443 34.928", "Si -1.781 -1.751 36.389", "Si -7.719 -5.766 29.590", "Si -5.757 -9.648 30.892", "Si -5.836 -7.704 32.189", "Si -7.574 -0.044 33.706", "Si -3.810 -9.670 35.106", "Si -5.587 -1.819 36.459", "Si -7.582 -3.050 38.649", "Mo -10.034 -7.574 38.612", "Si -8.727 -5.231 38.451", "Si -1.766 -1.847 40.937", "Mo -4.283 -6.435 40.936", "Si -3.026 -4.115 40.914", "Si -3.675 -0.670 43.191", "Mo -6.232 -5.285 43.190", "Si -4.949 -2.950 43.187", "Si -3.536 -5.362 38.739", "Mo -6.191 -9.890 38.767", "Si -4.864 -7.569 38.569", "Si -5.599 -4.145 40.949", "Mo -8.162 -8.740 40.895", "Si -6.857 -6.423 40.871", "Si -7.522 -2.990 43.167", "Mo -10.075 -7.588 43.182", "Si -8.795 -5.267 43.167", "Si -3.630 -9.902 38.716", "Mo -2.417 -2.957 38.682", "Si -1.130 -0.745 38.779", "Si -5.584 -8.735 40.898", "Mo -4.311 -1.810 40.958", "Si -6.887 -11.038 40.931", "Si -7.519 -7.608 43.149", "Mo -6.235 -0.658 43.192", "Si -8.792 -9.876 43.158", "Si -7.470 -7.570 38.577", "Mo -6.272 -0.667 38.702", "Si -8.763 -9.938 38.477", "Si -9.408 -6.447 40.850", "Mo -4.311 -11.044 40.942", "Si -3.007 -8.715 40.914", "Si -3.665 -5.300 43.170", "Mo -6.231 -9.895 43.188", "Si -4.942 -7.570 43.176", "Si -3.705 -0.643 38.687", "Mo -6.192 -5.267 38.728", "Si -5.084 -2.856 38.810", "Si -9.449 -11.054 40.876", "Mo -8.165 -4.115 40.942", "Si -6.892 -1.793 40.904", "Si -3.665 -9.913 43.171", "Mo -2.387 -2.968 43.197", "Si -1.095 -0.643 43.184", "Si -4.937 -10.931 36.826", "Si -4.473 -4.067 36.985", "Si -9.444 -11.068 45.432", "Mo -8.157 -4.126 45.445", "Si -6.870 -1.796 45.433", "Si -3.668 -9.914 47.696", "Mo -2.382 -2.969 47.702", "Si -1.094 -0.642 47.696", "Si -5.594 -8.762 49.956", "Mo -4.307 -1.814 49.956", "Si -6.870 -11.035 49.956", "Si -7.518 -7.607 52.217", "Mo -6.231 -0.659 52.217", "Si -8.794 -9.880 52.217", "Si -1.745 -1.833 45.438", "Mo -4.306 -6.435 45.447", "Si -3.021 -4.109 45.437", "Si -3.670 -0.676 47.697", "Mo -6.232 -5.280 47.701", "Si -4.945 -2.953 47.697", "Si -9.443 -11.072 49.956", "Mo -8.156 -4.124 49.956", "Si -6.870 -1.796 49.956", "Si -3.668 -9.917 52.217", "Mo -2.382 -2.969 52.217", "Si -1.095 -0.641 52.217", "Si -9.442 -6.452 45.432", "Mo -4.308 -11.051 45.446", "Si -3.017 -8.724 45.429", "Si -3.669 -5.297 47.697", "Mo -6.232 -9.898 47.702", "Si -4.944 -7.572 47.696", "Si -5.594 -4.143 49.956", "Mo -8.156 -8.744 49.956", "Si -6.870 -6.415 49.956", "Si -7.518 -2.988 52.217", "Mo -10.081 -7.589 52.217", "Si -8.794 -5.261 52.217", "Si -5.596 -4.145 45.436", "Mo -8.155 -8.744 45.442", "Si -6.871 -6.419 45.432", "Si -7.519 -2.987 47.696", "Mo -10.081 -7.589 47.701", "Si -8.794 -5.263 47.695", "Si -1.744 -1.833 49.956", "Mo -4.307 -6.434 49.956", "Si -3.020 -4.106 49.956", "Si -3.668 -0.678 52.217", "Mo -6.231 -5.279 52.217", "Si -4.944 -2.951 52.217", "Si -5.593 -8.759 45.435", "Mo -4.308 -1.815 45.451", "Si -6.869 -11.033 45.438", "Si -7.519 -7.606 47.695", "Mo -6.232 -0.659 47.701", "Si -8.794 -9.881 47.695", "Si -9.443 -6.452 49.956", "Mo -4.307 -11.053 49.956", "Si -3.020 -8.725 49.956", "Si -3.668 -5.297 52.217", "Mo -6.231 -9.899 52.217", "Si -4.944 -7.570 52.217"], "doped": ["Si -3.856 -9.312 7.767", "Si -5.780 -1.961 9.052", "Si -5.784 -0.032 10.412", "Si -3.860 -3.844 11.773", "Si -3.862 -1.919 13.134", "Si -1.938 -5.772 14.495", "Si -1.941 -3.848 15.856", "Si -7.716 -7.697 17.217", "Si -3.856 -5.462 7.767", "Si -9.630 -9.660 9.053", "Si -9.633 -7.731 10.412", "Si -7.709 -11.544 11.773", "Si -7.712 -9.619 13.133", "Si -1.938 -1.922 14.496", "Si -5.790 -11.546 15.856", "Si -7.716 -3.848 17.218", "Si -7.705 -9.312 7.767", "Si -1.931 -1.961 9.052", "Si -1.934 -0.032 10.412", "Si -7.709 -3.844 11.773", "Si -7.712 -1.919 13.134", "Si -5.788 -5.772 14.495", "Si -5.791 -3.848 15.857", "Si -3.867 -7.698 17.218", "Si -7.705 -5.462 7.767", "Si -5.781 -9.660 9.053", "Si -5.784 -7.731 10.412", "Si -3.860 -11.544 11.773", "Si -3.862 -9.619 13.133", "Si -5.788 -1.923 14.496", "Si -9.640 -11.546 15.856", "Si -3.867 -3.848 17.218", "Si -7.705 -1.613 7.767", "Si -5.780 -5.810 9.053", "Si -5.784 -3.881 10.413", "Si -3.860 -7.694 11.773", "Si -3.862 -5.769 13.133", "Si -9.638 -9.622 14.494", "Si -9.640 -7.697 15.856", "Si -7.716 -11.545 17.218", "Si -3.856 -1.613 7.767", "Si -9.630 -5.810 9.053", "Si -1.934 -3.881 10.413", "Si -7.709 -7.694 11.773", "Si -7.712 -5.769 13.133", "Si -5.788 -9.622 14.494", "Si -5.791 -7.697 15.856", "Si -3.867 -11.546 17.218", "H -3.856 -7.839 7.564", "H -3.856 -9.879 6.394", "H -3.855 -6.029 6.394", "H -3.856 -3.989 7.564", "H -7.705 -7.839 7.564", "H -7.705 -9.879 6.394", "H -7.705 -3.989 7.565", "H -7.705 -6.029 6.394", "H -7.705 -0.140 7.563", "H -7.705 -2.180 6.394", "H -3.856 -0.140 7.564", "H -3.856 -2.179 6.394", "Si -7.719 -5.774 18.580", "Si -5.795 -9.621 19.942", "Si -5.797 -7.698 21.306", "Si -3.874 -11.546 22.662", "Si -3.876 -9.626 24.031", "Si -5.808 -1.929 25.381", "Si -5.806 -0.013 26.746", "Si -3.878 -3.829 28.108", "Si -7.719 -1.923 18.578", "Si -5.795 -5.774 19.942", "Si -5.798 -3.847 21.299", "Si -3.874 -7.697 22.672", "Si -3.876 -5.767 24.029", "Si -9.649 -9.627 25.392", "Si -9.645 -7.690 26.736", "Si -3.891 -0.013 28.120", "Si -3.869 -5.774 18.580", "Si -9.645 -9.621 19.943", "Si -9.647 -7.697 21.308", "Si -7.725 -11.550 22.663", "Si -7.726 -9.628 24.027", "Si -1.955 -1.924 25.383", "Si -1.962 -0.011 26.756", "Si -7.738 -3.843 28.136", "Si -3.869 -1.922 18.578", "Si -1.946 -5.775 19.942", "Si -1.949 -3.849 21.299", "Si -7.722 -7.698 22.669", "Si -7.722 -5.766 24.023", "Si -5.804 -9.632 25.392", "Si -5.806 -7.699 26.739", "Si -0.030 -0.021 28.108", "Si -7.719 -9.621 18.580", "Si -1.945 -1.923 19.940", "Si -5.799 -11.547 21.302", "Si -7.724 -3.846 22.659", "Si -7.730 -1.922 24.020", "Si -5.802 -5.765 25.392", "Si -5.813 -3.839 26.761", "Si -3.875 -7.690 28.083", "Si -3.869 -9.621 18.580", "Si -5.795 -1.922 19.938", "Si -9.648 -11.547 21.301", "Si -3.874 -3.849 22.660", "Si -3.880 -1.928 24.023", "Si -1.946 -5.763 25.384", "Si -1.951 -3.839 26.752", "Si -7.726 -7.694 28.106", "Si -3.870 -1.926 29.508", "Si -2.002 -5.793 30.817", "Si -1.959 -3.894 32.199", "Si -7.816 -7.664 33.408", "Si -7.800 -5.890 34.936", "Si -6.302 -8.707 36.526", "Si -7.747 -9.624 29.457", "Si -1.948 -1.911 30.892", "Si -5.741 -11.465 32.193", "Si -7.750 -3.946 33.585", "Si -7.799 -2.007 34.860", "Si -5.989 -6.307 36.373", "Si -7.723 -1.923 29.516", "Si -5.796 -5.753 30.823", "Si -5.784 -3.877 32.262", "Si -4.037 -7.740 33.590", "Si -3.971 -5.820 35.044", "Si -9.654 -8.893 36.235", "Si -3.873 -9.624 29.422", "Si -5.789 -1.942 30.887", "Si -9.609 -11.530 32.204", "Si -3.831 -3.877 33.623", "Si -3.615 -1.815 34.816", "Si -9.726 -6.510 36.201", "Si -3.896 -5.763 29.437", "Si -9.681 -9.627 30.816", "Si -9.799 -7.717 32.186", "Si -7.659 -11.429 33.549", "Si -7.775 -9.454 34.885", "Si -1.853 -1.753 36.368", "Si -7.744 -5.780 29.487", "Si -5.792 -9.613 30.762", "Si -5.863 -7.707 32.117", "Si -7.665 -0.007 33.581", "Si -3.860 -9.675 35.061", "Sn -5.683 -1.625 36.257", "Si -7.564 -3.045 38.661", "Mo -10.026 -7.586 38.594", "Si -8.711 -5.233 38.463", "Si -1.759 -1.847 40.937", "Mo -4.275 -6.436 40.923", "Si -3.018 -4.115 40.906", "Si -3.670 -0.670 43.190", "Mo -6.225 -5.287 43.187", "Si -4.943 -2.952 43.185", "Si -3.511 -5.376 38.728", "Mo -6.194 -9.886 38.751", "Si -4.863 -7.576 38.561", "Si -5.591 -4.145 40.938", "Mo -8.154 -8.738 40.898", "Si -6.850 -6.424 40.862", "Si -7.517 -2.993 43.170", "Mo -10.071 -7.588 43.179", "Si -8.790 -5.268 43.165", "Si -3.634 -9.902 38.706", "Mo -2.395 -2.951 38.682", "Si -1.114 -0.733 38.787", "Si -5.578 -8.735 40.893", "Mo -4.304 -1.814 40.958", "Si -6.880 -11.034 40.928", "Si -7.513 -7.607 43.146", "Mo -6.230 -0.657 43.193", "Si -8.786 -9.873 43.160", "Si -7.468 -7.571 38.563", "Mo -6.273 -0.645 38.755", "Si -8.769 -9.937 38.487", "Si -9.401 -6.452 40.847", "Mo -4.310 -11.039 40.944", "Si -3.002 -8.715 40.907", "Si -3.660 -5.301 43.165", "Mo -6.226 -9.894 43.188", "Si -4.937 -7.570 43.172", "Si -3.701 -0.645 38.699", "Mo -6.188 -5.274 38.716", "Si -5.076 -2.857 38.795", "Si -9.442 -11.046 40.893", "Mo -8.157 -4.119 40.942", "Si -6.887 -1.799 40.921", "Si -3.661 -9.911 43.172", "Mo -2.382 -2.970 43.197", "Si -1.092 -0.643 43.184", "Si -4.992 -10.931 36.795", "Si -4.396 -4.095 36.996", "Si -9.440 -11.068 45.434", "Mo -8.154 -4.127 45.444", "Si -6.867 -1.797 45.434", "Si -3.667 -9.914 47.696", "Mo -2.380 -2.969 47.702", "Si -1.093 -0.642 47.696", "Si -5.594 -8.762 49.956", "Mo -4.307 -1.814 49.956", "Si -6.870 -11.035 49.956", "Si -7.518 -7.607 52.217", "Mo -6.231 -0.659 52.217", "Si -8.794 -9.880 52.217", "Si -1.742 -1.833 45.438", "Mo -4.302 -6.435 45.445", "Si -3.018 -4.110 45.436", "Si -3.668 -0.676 47.697", "Mo -6.230 -5.280 47.701", "Si -4.944 -2.953 47.697", "Si -9.443 -11.072 49.956", "Mo -8.156 -4.124 49.956", "Si -6.870 -1.796 49.956", "Si -3.668 -9.917 52.217", "Mo -2.382 -2.969 52.217", "Si -1.095 -0.641 52.217", "Si -9.439 -6.453 45.430", "Mo -4.304 -11.051 45.446", "Si -3.014 -8.723 45.429", "Si -3.668 -5.297 47.697", "Mo -6.230 -9.898 47.701", "Si -4.942 -7.572 47.695", "Si -5.594 -4.143 49.956", "Mo -8.156 -8.744 49.956", "Si -6.870 -6.415 49.956", "Si -7.518 -2.988 52.217", "Mo -10.081 -7.589 52.217", "Si -8.794 -5.260 52.217", "Si -5.592 -4.146 45.434", "Mo -8.152 -8.743 45.442", "Si -6.867 -6.419 45.430", "Si -7.517 -2.987 47.695", "Mo -10.079 -7.589 47.701", "Si -8.793 -5.263 47.694", "Si -1.744 -1.833 49.956", "Mo -4.307 -6.434 49.956", "Si -3.020 -4.106 49.956", "Si -3.668 -0.678 52.217", "Mo -6.231 -5.279 52.217", "Si -4.944 -2.951 52.217", "Si -5.590 -8.758 45.434", "Mo -4.306 -1.815 45.450", "Si -6.865 -11.033 45.437", "Si -7.517 -7.606 47.695", "Mo -6.230 -0.659 47.701", "Si -8.792 -9.880 47.695", "Si -9.443 -6.452 49.956", "Mo -4.307 -11.053 49.956", "Si -3.020 -8.725 49.956", "Si -3.668 -5.297 52.217", "Mo -6.231 -9.898 52.217", "Si -4.944 -7.570 52.217"]}, "run_times": ["r²SCAN relaxation in our DFT code, 18 runs (251 atoms): 390 to 814 s each on 16 vCPUs (AMD EPYC).", "search of the dopant's sites with the learned potential PET-MAD (251 atoms): 1,297 s on 16 vCPUs (AMD EPYC).", "r²SCAN single point in our DFT code, 13 runs (251 to 502 atoms): 240 to 546 s each on 32 vCPUs (AMD EPYC).", "run in our DFT code that needed a larger machine (251 atoms): 402 s on 16 vCPUs (AMD EPYC).", "r²SCAN single point in our DFT code, 12 runs (251 atoms): 57 to 358 s each on 16 vCPUs (AMD EPYC).", "HSE06 single point in our DFT code, 10 runs (251 atoms): 138 to 543 s each on 32 vCPUs (AMD EPYC).", "r²SCAN relaxation in our DFT code, 4 runs (502 atoms): 795 to 1,097 s each on 32 vCPUs (AMD EPYC).", "r²SCAN band edges of a bulk crystal in our DFT code, 2 runs (2 atoms): 5 s each on 16 vCPUs (AMD EPYC).", "HSE06 band edges of a bulk crystal in our DFT code (2 atoms): 7 s on 16 vCPUs (AMD EPYC)."]}